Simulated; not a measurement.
{"formula": "Ca2HgPb", "space_group": "Fm-3m", "property": "orbital make-up of the electronic states", "method": {"name": "r²SCAN, with Löwdin's projections of the states", "program": "our DFT code", "known_error": "In our tests on 61 crystals, our DFT code and VASP agreed within 0.05 eV on a centre and 1 point on a share nine times in ten, but another choice of orbitals often changes a share by 10 to 60% of itself, and typically moves a centre by 0.1 eV, or by 0.3 for an early metal's d and 0.7 for a metal's p."}, "notes": ["Our DFT code projects the states on free atoms' orbitals, made orthogonal by Löwdin's method, and our own script averages over energy, so counts and shares are approximate.", "A shell's centre is the mean energy of the middle 80% of its filled states, over all its element's atoms, and its marks are the means around their 10% and 90% points. Its count includes its share of the bonds, so a formally empty shell has one too.", "Energies are from the valence-band top, and states are counted down to −17 eV. A shell may have gaps between its marks, so its centre is a mean and needn't be a level. Weight in a distant band can pull a mark far out, and the centre too.", "The shares of the highest filled and the lowest empty state are means over any states that are degenerate with them. Those within 0.3 eV can differ, since a flatter band nearby can outweigh that state.", "The rest of the states lies in shells that aren't named, such as most elements' outer s, or in no orbital, as between the atoms. At the lowest empty state it is so large that the named shells are a poor description. Most metals' empty p shells aren't projected on, so their neighbours' counts and shares take in part of that weight.", "The empty d shell of Ca is projected on for the shares, and not for the counts.", "The d shell of Ca is wide enough to take in part of the neighbours' states, so its weight in the filled states can be too high.", "These states are calculated without spin–orbit coupling, which would split Hg 5d and Pb 6p, and could mix or swap the make-up of the band edges.", "The remaining notes are on the crystal's structure and ground state.", "Without spin–orbit coupling, the gap in r²SCAN of a compound of Pb, Bi or Po can be far wider than the real one, as it is in PbTe and Bi₂Te₃.", "With spin–orbit coupling a gap in r²SCAN is usually too narrow, so it needn't be nearer the real one than the gap without."], "structure": {"cell": {"a": 7.698}, "sites": [["Ca", "8c", 0.25, 0.25, 0.25], ["Hg", "4a", 0, 0, 0], ["Pb", "4b", 0.5, 0.5, 0.5]], "relaxed_in": "r²SCAN", "starting_structure": "a calculated one from the Materials Project"}, "values": {"filled_shells": {"Hg 5d": {"electrons_per_atom": 10.0, "centre_eV": -7.74, "lower_mark_eV": -7.8, "upper_mark_eV": -7.6}, "Pb 6s": {"electrons_per_atom": 1.8, "centre_eV": -8.72, "lower_mark_eV": -9.1, "upper_mark_eV": -6.2}, "Pb 6p": {"electrons_per_atom": 4.2, "centre_eV": -1.67, "lower_mark_eV": -3.8, "upper_mark_eV": -0.7}}, "shares_within_0.3_eV_of_the_valence_band_top_percent": {"Pb 6p": 46, "Ca 3d": 20, "Pb 6s": 2, "Hg 5d": 1, "the rest": 31}, "shares_within_0.3_eV_of_the_conduction_band_bottom_percent": {"Ca 3d": 57, "Pb 6p": 4, "Pb 6s": 2, "the rest": 36}, "shares_of_the_highest_filled_state_percent": {"Pb 6p": 48, "Ca 3d": 13, "Hg 5d": 1, "the rest": 38}, "shares_of_the_lowest_empty_state_percent": {"Pb 6s": 11, "Ca 3d": 4, "the rest": 86}}, "ground_state": {"method": "r²SCAN", "program": "our DFT code", "energy_above_hull_meV_per_atom": 0, "magnetic_order": "none"}, "run_times": {"this_property": ["Our DFT code, r²SCAN single point with density of states, 2 runs (4 atoms, 7×7×7 k-mesh, 13×13×13 k-mesh for the density of states): 14 s each on 4 vCPUs (Intel Xeon).", "Of these, the runs added for the analysis of the shells (methods run: r²SCAN) used 56 vCPU-seconds.", "Of these, the runs added for the analysis of the band edges (methods run: r²SCAN) used 56 vCPU-seconds.", "A calculation may also rest on runs that weren't added for it."]}}